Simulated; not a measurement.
{"formula": "Ga2CrVO6", "space_group": "R3", "property": "lattice thermal conductivity", "of": {"temperature_K": 600}, "method": {"name": "the phonons' Boltzmann equation with three-phonon, four-phonon and isotope scattering but none by spins, and wave-like tunnelling between branches, on forces from r²SCAN+U", "program": "The DFT code, phono3py 4.13 and FourPhonon 1.3, with our own scripts for the force constants", "known_error": "In our test of r²SCAN near 300 K on 7 crystals with such strongly damped phonons, it was typically a factor of 1.4 from the measured value, and mostly too low. None of those was a metal or a magnet, or held hydrogen."}, "notes": ["The crystal is taken as perfectly ordered, and any mixing of its elements on one kind of site, as in a solid solution, would usually lower the conductivity, and greatly if their masses differ widely.", "The conductivity is a mean over directions, for the perfect lattice as it is at 0 K, whether or not that survives to this temperature.", "The force constants were fitted to the forces in 142 randomly displaced supercells, with Born charges found by perturbation theory with PBEsol+U, on the crystal as relaxed in that, with a U of 2.8 eV on Cr and 2.4 eV on V.", "The forces are those of the ferromagnetic state that was calculated, at 0 K. Heat that the spins carry is left out, and so is their scattering of phonons. That scattering would lower the lattice's part, above all where the spins are disordered. In our test at 300 K, MnF₂, MnO and MnTe, and NiO and Fe₂O₃ with a U, came out at 0.7 to 1.4 times their measured conductivities, but Cr₂O₃ at 3.4 times.", "The strongest bonds set the cubic forces' share, which says little of a loosely held atom.", "The carriers' medians are weighted by the heat that each mode carries, and that of the free path needn't be the product of the other two. These medians follow whichever modes still carry the heat, so more scattering can raise them.", "Branches are counted from the lowest at each wavevector.", "The phonons' mesh has 1,089 wavevectors, and a listed mode's share of the heat is that of all its equivalent wavevectors together. The modes nearest Γ also stand for the longer waves that the mesh misses, so their shares, and those of the lowest frequencies, depend on the mesh.", "Tunnelling between branches is in the conductivity, and is left out of the shares of the heat and of the medians.", "An element's sites are numbered in the order in which the structure lists them.", "The heat capacity and the diffusivity too are the vibrations' alone.", "Wavevectors q are in the reciprocal axes of the conventional cell.", "The remaining notes are on the crystal's structure and ground state.", "In our tests on oxides, the gap in r²SCAN with a U missed measured ones by 0.5 eV on average, and was about as often too wide as too narrow.", "r²SCAN+U can choose the wrong magnetic order, or give one to a crystal that really has none."], "caution": "Some of these results are doubtful; see the notes after them.", "structure": {"cell": {"a": 5.021, "c": 13.543}, "sites": [["Ga", "3a", 0, 0, 0], ["Ga", "3a", 0, 0, 0.4977], ["Cr", "3a", 0, 0, 0.7038], ["V", "3a", 0, 0, 0.2074], ["O", "9b", 0.0012, 0.3055, 0.1064], ["O", "9b", 0.0053, 0.7001, 0.6073]], "relaxed_in": "r²SCAN+U (U = 1 eV on Cr and 1 eV on V)", "starting_structure": "a calculated one from the Alexandria database"}, "values": {"conductivity_W_per_m_K": 4.6, "conductivity_by_axis_W_per_m_K": {"a": 4.4, "b": 4.4, "c": 4.9}, "isotopically_pure_conductivity_W_per_m_K": 4.6, "conductivity_in_100_nm_grains_W_per_m_K": 3.7, "conductivity_by_axis_within_one_100_nm_grain_W_per_m_K": {"a": 3.6, "b": 3.6, "c": 3.9}, "frequency_below_which_heat_is_carried_in_100_nm_grains_cm-1": {"50%": 105, "90%": 304}, "percent_of_heat_by_the_lowest_three_branches_in_100_nm_grains": 74, "lattice_thermal_diffusivity_mm2_per_s": 1.2, "isochoric_heat_capacity_MJ_per_m3_K": 3.86, "heat_carriers": {"median_free_path_nm": 15, "median_speed_km_per_s": 4.0, "median_lifetime_ps": 3.3, "percent_of_heat_capacity_that_carries_half_the_heat": 0.6}, "frequency_below_which_heat_is_carried_cm-1": {"50%": 87, "90%": 273}, "percent_of_heat_by_frequency_cm-1": {"0 to 50": 16, "50 to 100": 42, "100 to 150": 21, "150 to 200": 5, "200 to 250": 3, "250 to 300": 5, "300 to 350": 2, "350 to 400": 2, "over 400": 4}, "percent_of_heat_by_branch": {"1": 16, "2": 34, "3": 30, "4": 2, "5": 1, "6": 2, "7 to 30": 16}, "modes_that_carry_the_most_heat": [{"branch": 3, "at": "q = (1/11, 0, 0)", "equivalent_wavevectors": 6, "frequency_cm-1": 56, "speed_km_per_s": 7.9, "lifetime_ps": 14, "percent_of_heat": 8.5}, {"branch": 3, "at": "q = (0, 0, 1/3)", "equivalent_wavevectors": 2, "frequency_cm-1": 62, "speed_km_per_s": 7.4, "lifetime_ps": 20, "percent_of_heat": 5.2}, {"branch": 2, "at": "q = (1/11, 0, 1/3)", "equivalent_wavevectors": 6, "frequency_cm-1": 46, "speed_km_per_s": 4.4, "lifetime_ps": 23, "percent_of_heat": 4.4}, {"branch": 2, "at": "q = (1/11, 0, 0)", "equivalent_wavevectors": 6, "frequency_cm-1": 30, "speed_km_per_s": 4.4, "lifetime_ps": 18, "percent_of_heat": 3.4}, {"branch": 3, "at": "q = (1/11, 0, 1/3)", "equivalent_wavevectors": 6, "frequency_cm-1": 83, "speed_km_per_s": 7.5, "lifetime_ps": 5.1, "percent_of_heat": 2.9}, {"branch": 2, "at": "q = (0, 1/11, 1/3)", "equivalent_wavevectors": 6, "frequency_cm-1": 48, "speed_km_per_s": 4.3, "lifetime_ps": 12, "percent_of_heat": 2.3}, {"branch": 1, "at": "q = (0, 1/11, 1/3)", "equivalent_wavevectors": 6, "frequency_cm-1": 44, "speed_km_per_s": 4.4, "lifetime_ps": 9.8, "percent_of_heat": 1.9}, {"branch": 3, "at": "q = (1/11, 1/11, 0)", "equivalent_wavevectors": 6, "frequency_cm-1": 95, "speed_km_per_s": 7.6, "lifetime_ps": 4.1, "percent_of_heat": 1.9}], "heat_capacity_weighted_anharmonic_linewidth_percent_of_frequency": 4.2, "cubic_forces_at_classical_thermal_displacements_percent_of_harmonic": 19, "four_phonon_percent_of_heat_carrying_phonons_scattering": 11, "tunnelling_percent_of_conductivity": 17}, "ground_state": {"method": "r²SCAN+U", "program": "dft", "energy_above_hull_meV_per_atom": 33, "magnetic_order": "ferromagnetic"}, "notes_on_the_results": {"notes": ["The conductivity would be 11% higher without four-phonon scattering, and unchanged in the relaxation-time approximation.", "Our own correction for the longest sound waves, which phono3py's mesh samples poorly, gives 12% of the conductivity.", "The grains' walls are taken to scatter every phonon. The conductivity in grains includes 0.79 W/(m K) of tunnelling, which was calculated again with the walls' scattering added to the modes' widths. The values by axis within one grain include tunnelling.", "Tunnelling isn't calculated again for the mean values without four-phonon scattering and with one isotope of each element, but is held at 0.79 W/(m K).", "By the fitted force constants, the lowest optical mode at Γ is 173 cm⁻¹, moving the atoms mostly along c, with 76% of its kinetic energy on Ga (42% on Ga2 and 34% on Ga1) and 15% on V; and the lowest mode of the waves that double the cell, at q = (0, 0, 3/2), is 123 cm⁻¹, moving the atoms mostly perpendicular to c, with 55% of its kinetic energy on Ga (42% on Ga1 and 13% on Ga2), 24% on O (16% on O2) and 20% on Cr. A mode can be low because its atoms are heavy, so these shares needn't show which atom is held most loosely.", "At 600 K its phonons are strongly damped. Heat then also shifts their frequencies, which is left out, and can change the value by a third or more.", "A separate calculation of its harmonic spectrum, by frozen waves, found no imaginary mode at its own wavevectors."]}, "run_times": {"this_property": ["Drawing of randomly displaced supercells: 2 s on 4 vCPUs (AMD EPYC).", "r²SCAN+U single point, 146 runs (spin-polarised): from 18 s (30 atoms, 18 k-points) to 2.3 min (50 atoms, 50 k-points) on 16 vCPUs, summing to 82 min.", "PBEsol+U single point, 5 runs (10 atoms, spin-polarised): from 8 s (4×4×4 k-mesh, light settings) to 27 s (432 k-points) on 4 vCPUs (AMD EPYC), summing to 66 s.", "PBEsol+U search for the lowest filling of the orbitals, 2 runs (10 atoms, 3×3×3 k-mesh, spin-polarised, light settings): 5 to 28 s each on 4 vCPUs (AMD EPYC).", "PBEsol+U relaxation (10 atoms, 98 k-points, spin-polarised, 5 steps): 20 s on 4 vCPUs (AMD EPYC).", "PBEsol+U single point with band energies (10 atoms, 432 k-points, bands at 92 k-points, spin-polarised): 13 s on 16 vCPUs (AMD EPYC).", "PBEsol+U single point with band energies (10 atoms, 432 k-points, bands at 15 k-points, spin-polarised): 26 s on 4 vCPUs (AMD EPYC).", "PBEsol+U DFPT permittivity and Born charges with their ground state (10 atoms, 162 k-points, further k-points of its own for the field's response, spin-polarised): 39 s on 16 vCPUs (AMD EPYC).", "phono3py and FourPhonon, phonon Boltzmann transport with three-phonon scattering and randomly sampled four-phonon processes, after a fit of force constants to given forces (10 atoms, 1,089 three-phonon q-points): 6.8 min on 16 vCPUs (AMD EPYC).", "Together these used 24 vCPU-hours."]}}